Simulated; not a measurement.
{"formula": "Ba2AuGa", "space_group": "R3m", "property": "plasma frequency and Fermi velocity", "method": {"name": "r²SCAN+rVV10", "program": "The DFT code and BoltzTraP2 26.3.1", "known_error": "In our tests on 28 metals, its plasma frequencies missed the measured ones by 13% in the median and were mostly too high, most of all in the magnets Fe and FeSn, at 1.7 and 2.6 times the measured."}, "notes": ["BoltzTraP2 interpolated the bands from 144 irreducible k-points. The sums over the Fermi surface are at 300 K, without spin–orbit coupling. The plasma frequency is Drude's, unscreened. All electrons are taken to have one mean free path λ, which isn't calculated. Correlations that make electrons heavier are left out.", "These are the figures of the magnetic order that is given, and can change much with that order."], "caution": "The crystal's structure or ground state is in some doubt; see the notes after the results.", "values": {"plasma_frequency_eV": 2.71, "rms_fermi_velocity_1e5_m_per_s": 4.18, "resistivity_times_mean_free_path_1e-16_ohm_m2": 31.0, "lowest_plasma_frequency_eV": 1.88, "highest_plasma_frequency_eV": 3.04, "resistivity_times_mean_free_path_along_best_axis_1e-16_ohm_m2": 25.1, "resistivity_times_mean_free_path_along_worst_axis_1e-16_ohm_m2": 58.4, "spin_polarisation_of_current_percent": 0}, "structure": {"cell": {"a": 4.622, "c": 25.869}, "sites": [["Ba", "3a", 0, 0, 0], ["Ba", "3a", 0, 0, 0.1636], ["Au", "3a", 0, 0, 0.4151], ["Ga", "3a", 0, 0, 0.7486]], "relaxed_in": "r²SCAN+rVV10", "starting_structure": "a calculated one from the Alexandria database"}, "ground_state": {"method": "r²SCAN+rVV10", "program": "dft", "energy_above_hull_meV_per_atom": 69, "magnetic_order": "ferromagnetic", "kind_of_order_is_decided_in_this_method": false}, "notes_on_the_results": {"notes": ["The plasma frequency is 3.04 eV in the ab plane and 1.88 along c, with a root mean square of 2.71.", "The resistivity times λ is 25.1 × 10⁻¹⁶ Ω m² in the ab plane and 58.4 along c, with a harmonic mean of 31.0.", "The mean plasma frequency is 1.91 eV for the majority spin and 1.92 eV for the minority spin, which add in squares. In these sums the two spins have 0.38 and 0.26 states per eV and atom, with root-mean-square velocities of 3.82 and 4.65 × 10⁵ m/s. With one relaxation time, the current's spin polarisation is 0%.", "The remaining notes are on the crystal's structure and ground state.", "The magnetic order is undecided, since no order with opposed spins was tried. DFT often gives a metal weak moments that the real one lacks, so this one's may not be real."]}, "run_times": {"this_property": ["r²SCAN+rVV10 single point with band energies, 3 runs (4 atoms, 1,350 k-points, spin-polarised): from 33 s (bands at 58 k-points) to 53 s (bands at 144 k-points) on 16 vCPUs (AMD EPYC), summing to 2.2 min.", "BoltzTraP2, band interpolation and Boltzmann transport, 2 runs (4 atoms, 7 bands): 7 s (144 irreducible k-points) and 8 s (58 irreducible k-points) on 4 vCPUs (Intel Xeon).", "Together these used 37 vCPU-minutes."]}}